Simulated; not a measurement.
{"formula": "SrAgP2O7", "space_group": "P2_1/c", "property": "relaxed structure and formation energy", "method": {"name": "r²SCAN", "program": "dft", "known_error": "On oxides and halides in our tests, it missed measured formation enthalpies by 0.07 eV per atom and volumes by 1% on average. Its competing phases and elements may have used any of our builds. Put on one zero, their energies agreed within 0.13 meV per atom in nine of ten, but about one magnetic run in fifty ended in another state."}, "notes": ["A learned potential took the relaxation's first steps, and DFT finished it. No distortion of lower symmetry was looked for, except any that an order of spins or orbitals brings, so the crystal may be unstable against one.", "The hull is built from a list of measured and predicted phases of these elements, in the same method. Most of those were relaxed by a learned potential and then loosely by DFT, which in a few left the potential's cell as it was.", "In our tests the cohesive energies of 22 transition metals missed by 0.4 eV per atom on average, and a compound carries its elements' errors in proportion.", "A label such as P1 counts that element's sites, in the structure's order.", "Our list of phases has no other structure of this formula, so none was compared.", "r²SCAN can choose the wrong magnetic order, or give one to a crystal that really has none."], "caution": "Some of these results are doubtful; see the notes after them.", "values": {"formation_energy_eV_per_atom": -2.317, "energy_above_hull_meV_per_atom": 0, "cohesive_energy_eV_per_atom": 5.16, "band_gap_eV": 0.95, "gap_is_direct": false, "least_direct_gap_eV": 0.99, "density_g_per_cm3": 4.18, "volume_Å3_per_atom": 13.34, "magnetic_order": "antiferromagnetic", "kind_of_order_is_decided_in_this_method": true, "net_moment_μB_per_formula_unit": 0.0, "dimensions_of_bonding": 3, "is_polar": false, "nearest_neighbours_Å": {"P–O": 1.5, "Ag–O": 2.11, "Sr–O": 2.57}, "neighbours": {"Ag": "5 O (4 at 2.11 to 2.23 and 1 at 2.53 Å) [distorted AgO₅ square pyramid; 2 more O at 3.01 to 3.04 Å]", "Sr": "8 O at 2.57 to 2.95 Å [1 more O at 3.30 Å]", "P1 and P2": "4 O at 1.50 to 1.61 Å", "O1, O2 and O5": "1 P at 1.52 to 1.54 Å, 1 Ag at 2.11 to 2.17 Å (P–O–Ag 111 to 139°) and 1 Sr at 2.61 to 2.62 Å", "O3": "1 P at 1.54 Å, 1 Ag at 2.23 Å (P–O–Ag 108°) and 2 Sr at 2.62 and 2.95 Å", "O4": "2 P at 1.60 and 1.61 Å (126° apart)", "O6": "1 P at 1.51 Å and 2 Sr at 2.57 and 2.66 Å", "O7": "1 P at 1.50 Å, 1 Ag at 2.53 Å and 1 Sr at 2.60 Å"}, "shortest_distances_of_other_pairs_Å": {"Ag–Sr": 3.8}, "lowest_mixture_of_other_formulas": [{"formula": "Sr3P4O13", "space_group": "P-1", "share_of_atoms": 0.606, "formation_energy_eV_per_atom": -2.894, "structure_is_from": "the Materials Project"}, {"formula": "Ag3P2O7", "space_group": "C2/c", "share_of_atoms": 0.364, "formation_energy_eV_per_atom": -1.503, "structure_is_from": "OQMD"}, {"formula": "O2", "space_group": "C2/m", "share_of_atoms": 0.03, "formation_energy_eV_per_atom": -0.028, "structure_is_from": "the Materials Project"}], "energy_above_that_mixture_meV_per_atom": -16}, "structure": {"cell": {"a": 5.534, "b": 8.405, "c": 13.769, "beta": 113.57}, "sites": [["Ag", "4e", 0.1778, 0.1435, 0.3935], ["Sr", "4e", 0.4916, 0.6613, 0.7761], ["P", "4e", 0.0903, 0.5397, 0.3391], ["P", "4e", 0.1778, 0.7008, 0.9851], ["O", "4e", 0.0068, 0.1297, 0.8492], ["O", "4e", 0.1127, 0.1643, 0.5387], ["O", "4e", 0.1642, 0.1288, 0.2297], ["O", "4e", 0.1933, 0.6147, 0.4559], ["O", "4e", 0.265, 0.6084, 0.9079], ["O", "4e", 0.3065, 0.5558, 0.2992], ["O", "4e", 0.3615, 0.6832, 0.0993]], "relaxed_in": "r²SCAN", "before_relaxation": {"source": "a guess, made by putting other elements into another crystal's structure, and relaxing or resizing it with learned potentials", "space_group": "P2_1/c", "cell": {"a": 5.546, "b": 8.37, "c": 13.789, "beta": 113.19}, "sites": [["Ag", "4e", 0.1699, 0.1438, 0.3909], ["Sr", "4e", 0.4936, 0.6616, 0.7775], ["P", "4e", 0.0911, 0.5398, 0.3403], ["P", "4e", 0.1792, 0.7002, 0.9862], ["O", "4e", 0.0004, 0.1291, 0.8497], ["O", "4e", 0.1109, 0.1639, 0.5371], ["O", "4e", 0.1612, 0.1299, 0.2286], ["O", "4e", 0.195, 0.6144, 0.4569], ["O", "4e", 0.2638, 0.6082, 0.908], ["O", "4e", 0.3064, 0.5534, 0.2999], ["O", "4e", 0.3614, 0.6818, 0.0995]]}}, "notes_on_the_results": {"notes": ["Through its 5 O, Ag shares edges with 2 Sr, and corners with 2 Sr and 5 P. Through its 8 O, Sr shares edges with 2 Ag, 2 Sr and 1 P, and corners with 2 Ag and 6 P. Through its 4 O, P1 shares an edge with 1 Sr, and corners with 2 Ag, 3 Sr and 1 P (P–O–P 126°). Through its 4 O, P2 shares corners with 3 Ag, 3 Sr and 1 P (P–O–P 126°).", "The formation energy is relative to fcc Ag, fcc Sr (ferromagnetic in r²SCAN, unlike the real metal; the moments lower that metal by about 8 meV per Sr atom), black P (measured enthalpies usually start from red P or else from white P, which lies higher) and O₂ molecules.", "The relaxed crystal is itself among the listed phases, one built by analogy with a form of SrCuP₂O₇.", "The band gap is indirect, from the zone-boundary point k = (0, 0.5, 0) to the zone-boundary point k = (0.5, 0, 0). The least direct gap lies at the zone-boundary point k = (0, 0.5, 0). Here k is in the reciprocal axes of the conventional cell.", "Without a U, the gap in r²SCAN of a compound with moments on an open d shell can be several times too narrow."]}, "run_times": {"relaxation_and_ground_state": ["The learned potential PET-MAD, first guess at the structure, which DFT may not use (44 atoms): 16 s on 4 vCPUs (Intel Xeon).", "r²SCAN single point, 22 runs: from 11 s (44 atoms, 36 k-points, light settings) to 1.8 min (44 atoms, 72 k-points, spin-polarised) on 16 vCPUs (AMD EPYC), summing to 12 min.", "r²SCAN relaxation (44 atoms, 36 k-points, spin-polarised, 7 steps): 47 s on 16 vCPUs (AMD EPYC).", "r²SCAN single point with band energies, 2 runs (44 atoms, 72 k-points, spin-polarised): 1.9 min (bands at 75 k-points) and 2.9 min (bands at 155 k-points) on 16 vCPUs (AMD EPYC).", "Together these used 4.8 vCPU-hours."]}}